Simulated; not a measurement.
{"formula": "Y2Cu3Zn4Al", "space_group": "P-4m2", "property": "orbital make-up of the electronic states", "method": {"name": "r²SCAN, with Löwdin's projections of the states", "program": "our DFT code", "known_error": "In our tests on 61 crystals, our DFT code and VASP agreed within 0.05 eV on a centre and 1 point on a share nine times in ten, but another choice of orbitals often changes a share by 10 to 60% of itself, and typically moves a centre by 0.1 eV, or by 0.3 for an early metal's d and 0.7 for a metal's p."}, "notes": ["Our DFT code projects the states on free atoms' orbitals, made orthogonal by Löwdin's method, and our own script averages over energy, so counts and shares are approximate.", "A shell's centre is the mean energy of the middle 80% of its filled states, over all its element's atoms, and its marks are the means around their 10% and 90% points. Its count includes its share of the bonds, so a formally empty shell has one too.", "In our tests against measurement (in arXiv:1505.05245 and arXiv:2007.11150), r²SCAN put the d states of Zn and Cd 1.6 to 3.2 eV too high.", "Energies are from the Fermi level, and states are counted down to −12 eV, or −17 for Y 4d, Zn 3d and Al 3p. A shell may have gaps between its marks, so its centre is a mean and needn't be a level. Weight in a distant band can pull a mark far out, and the centre too.", "Densities of states are of both spins, and are converged to about 5%, except beside narrow peaks and in dips. Those at the Fermi level are averaged over about 0.1 eV, so beside a steep edge they take in its tail.", "The rest of the states lies in shells that aren't named, such as most elements' outer s, or in no orbital, as between the atoms. Most metals' empty p shells aren't projected on, so their neighbours' counts and shares take in part of that weight.", "The d shell of Y is wide enough to take in part of the neighbours' states, so its weight in the filled states and at the Fermi level can be too high."], "values": {"filled_shells": {"Y 4d": {"electrons_per_atom": 2.4, "centre_eV": -2.14, "lower_mark_eV": -5.9, "upper_mark_eV": -0.2}, "Cu 3d": {"electrons_per_atom": 9.8, "centre_eV": -3.23, "lower_mark_eV": -3.9, "upper_mark_eV": -2.6}, "Zn 3d": {"electrons_per_atom": 9.9, "centre_eV": -7.44, "lower_mark_eV": -7.7, "upper_mark_eV": -7.1}, "Al 3p": {"electrons_per_atom": 3.1, "centre_eV": -2.9, "lower_mark_eV": -6.8, "upper_mark_eV": -0.4}}, "states_at_the_fermi_level_per_eV_per_atom": 0.5, "mean_states_per_eV_per_atom_in_ranges_from_the_fermi_level": {"−1.5 to 0 eV": 0.46, "−0.3 to 0 eV": 0.5, "0 to 0.3 eV": 0.5, "0 to 1.5 eV": 0.41}, "shares_at_the_fermi_level_percent": {"Y 4d": 41, "Al 3p": 13, "Cu 3d": 6, "Zn 3d": 1, "the rest": 39}, "states_at_the_fermi_level_per_eV_per_atom_of_its_element": {"Y 4d": 1.03, "Cu 3d": 0.11, "Zn 3d": 0.012, "Al 3p": 0.63}}, "structure": {"cell": {"a": 3.977, "c": 10.744}, "sites": [["Y", "2g", 0, 0.5, 0.2541], ["Cu", "1a", 0, 0, 0], ["Cu", "2g", 0, 0.5, 0.6357], ["Zn", "1c", 0.5, 0.5, 0.5], ["Zn", "1d", 0, 0, 0.5], ["Zn", "2g", 0, 0.5, 0.8583], ["Al", "1b", 0.5, 0.5, 0]], "relaxed_in": "r²SCAN", "starting_structure": "a calculated one from the Alexandria database"}, "ground_state": {"method": "r²SCAN", "program": "our DFT code", "energy_above_hull_meV_per_atom": 77, "magnetic_order": "none"}, "notes_on_the_results": {"notes": ["Within 1.5 eV of the Fermi level the density of states, per eV and atom and averaged over about 0.1 eV, is highest (0.53) at +0.45 eV. Within 1.5 eV of the Fermi level it is lowest (0.18) at +1.45 eV."]}, "run_times": {"this_property": ["Our DFT code, r²SCAN single point with density of states (10 atoms, 324 k-points, 1,734-point k-mesh for the density of states): 29 s on 16 vCPUs (AMD EPYC)."]}}